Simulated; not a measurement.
{"step": "CO2* → CO* + O*", "face": "Mo(321)", "about": "Part of a network of reactions for the thermal atomic layer deposition of Mo on itself. The slab was cut from the crystal at rev-vdW-DF2's lattice (a = 3.149 Å), and is 8.2 Å thick, with its lowest 45% of atoms held. It has narrow (110) terraces, between close-packed steps. In rev-vdW-DF2's tests of this slab with Cl, CO and an adatom, a finer k-mesh than the energies' moved an energy of adsorption by up to 0.02 eV (0.9%), a wider cell (where the site was the same) by 0.010 eV (0.5%), and more held layers by 0.007 eV (0.4%), where the percentages are of those energies' mean size.", "method": "Plane-wave PAW DFT in our DFT code. rev-vdW-DF2 made the structures and vibrations, from starts that learned potentials proposed, and r²SCAN+rVV10, optB88-vdW and RPBE are single points on those structures. optB88-vdW is close kin to rev-vdW-DF2, so their agreement shows little, and RPBE has no dispersion, so it binds large fragments too weakly. A star marks what is adsorbed. Each fragment is alone in its cell on a clean face, where a film that grows is crowded and rough. Energies are electronic, with no zero-point energy unless they say so. The slab is Mo66, with its lowest 30 atoms held, in a cell of 1.11 nm² by 22.5 Å, with a dipole correction. Its k-mesh is 2×2 shifted for structures and 3×3 for energies, which are extrapolated from a Gaussian smearing of 0.2 eV. Each energy had a search for lower electronic states. rev-vdW-DF2's also tested for a magnet, and the other methods have spin only where it found one. Wavenumbers are with the slab held still, so by the reduced mass the stretch of a bond to one of its atoms is too low, by up to about half where that atom is much the lighter. Reactants and products are each at their lowest found, and apart, from runs that aren't among those timed here. Free molecules and solids were relaxed in rev-vdW-DF2 too, in cells and meshes of their own, and each method has one cutoff for them and the slab. Atoms count as bonded within 1.22 times the sum of their covalent radii plus 0.1 Å, and hollows of different stacking aren't told apart.", "search": "The learned potential PET-MAD began 18 scans and 40 guesses with the bonds half made, and refined the lowest, which it also tried at 24 other places. Another learned potential climbed from 32 copies of the lowest tops. DFT tried 4 of the lowest paths, and a lower one may exist. Moves between sites and conformers are taken to be faster than the step. One calculator jumped between all these structures, which is the likely cause of any warning on its trajectory's energy.", "known_errors": ["Against 15 barriers of small molecules on Ru, Rh, Ir and NiAl, derived from measurements (three are those of functionals that match molecular beams, one of them RPBE), the mean absolute error was 0.41 eV (46% of the mean size) in rev-vdW-DF2, 0.50 (55%) in r²SCAN+rVV10, 0.35 (39%) in optB88-vdW and 0.16 (18%) in RPBE. On average rev-vdW-DF2 put the 7 from the gas 0.56 eV (77%) too low, the 5 splittings on the surface 0.29 eV (31%) too low and the 3 recombinations 0.28 eV (22%) too high. In rev-vdW-DF2, 29 differences between them of over 0.2 eV (0.87 on average) were 58% off, and 86% had the right sign. So rev-vdW-DF2 missed our pass mark (0.2 eV and 25%, with differences under 50% off and 85% right in sign). RPBE met it. Trends between faces are barely tested. No measured case had a halogen, a precursor or a large ligand, or was on Mo or a silicide.", "A random 162 steps were searched again on PET-MAD alone, about three times as hard and from another seed. In rev-vdW-DF2 its top was over 0.1 eV lower (about 14% of a typical barrier) in 24, and that much higher in 11. Only 10 of the lower ones were converged saddles that lead to the products, and those were at most 0.5 eV lower.", "As a test of the program alone, VASP made r²SCAN+rVV10 single points on the same structures for 1099 steps of smaller fragments without spin. Its barriers differed from our DFT code's by a mean 0.004 eV (0.6% of their mean size), and by at most 0.03."], "outcome": "The top is a saddle that was converged on DFT's forces, with a negative curvature along its mode. DFT relaxations from its two sides gave the structures before and after it. Those could stop at 0.05 eV/Å, so either may be a shelf and no true minimum.", "top_above_the_reactants_eV": {"rev-vdW-DF2": 0.42, "r²SCAN+rVV10": 0.46, "optB88-vdW": 0.41, "RPBE": 0.45, "range": "0.05 eV, 11% of their mean size (0.05 eV without RPBE)"}, "top_above_the_free_molecule_eV": {"rev-vdW-DF2": -1.66, "r²SCAN+rVV10": -1.88, "optB88-vdW": -1.64, "RPBE": -0.63, "range": "1.25 eV, 86% of their mean size (0.24 eV without RPBE)", "signs": "agree"}, "reaction_energy_eV": {"rev-vdW-DF2": -1.21, "r²SCAN+rVV10": -1.28, "optB88-vdW": -1.2, "RPBE": -1.24, "range": "0.08 eV, 6% of their mean size (0.08 eV without RPBE)", "signs": "agree"}, "rates": {"about": "By transition-state theory, at kT/h over the highest in free energy of the top and the two sides, with no tunnelling, diffusion or count of equivalent paths. Where two fragments meet, a constant is per site, and is to be multiplied by both coverages. The adsorbate's atoms vibrate harmonically on a rigid slab, with imaginary modes and those under 50 cm⁻¹ raised to that, which understates the entropy of what is loosely bound.", "°C": [200, 300, 400], "forward": {"rev-vdW-DF2_zero_point_change_to_the_top_eV": -0.04, "rev-vdW-DF2_prefactor_over_the_top_at_300_°C_per_s": "5.6e+12", "log10_rate_constant_per_s": {"rev-vdW-DF2": [8.7, 9.5, 10.0], "r²SCAN+rVV10": [8.3, 9.1, 9.7], "optB88-vdW": [8.9, 9.6, 10.1], "RPBE": [8.4, 9.2, 9.8], "range": [0.6, 0.5, 0.4], "range_without_RPBE": [0.6, 0.5, 0.4]}}, "backward": {"rev-vdW-DF2_zero_point_change_to_the_top_eV": 0.01, "rev-vdW-DF2_prefactor_over_the_top_at_300_°C_per_s": "2.1e+12", "log10_rate_constant_per_s": {"rev-vdW-DF2": [-5.1, -2.0, 0.1], "r²SCAN+rVV10": [-6.2, -3.0, -0.7], "optB88-vdW": [-4.9, -1.9, 0.2], "RPBE": [-5.8, -2.6, -0.4], "range": [1.3, 1.1, 0.9], "range_without_RPBE": [1.3, 1.1, 0.9]}}, "from_the_gas": {"about": "Of an ideal gas that is trapped at every collision, and then either leaves or takes this step, on 15 sites a nm².", "collisions_per_site_and_s_at_10_Pa": [12000.0, 11000.0, 10000.0], "log10_chance_per_collision": {"rev-vdW-DF2": [0.0, 0.0, 0.0], "r²SCAN+rVV10": [0.0, 0.0, 0.0], "optB88-vdW": [0.0, 0.0, 0.0], "RPBE": [0.0, 0.0, 0.0], "range": [0.0, 0.0, 0.0], "range_without_RPBE": [0.0, 0.0, 0.0]}}}, "in_rev-vdW-DF2": {"apart": {"CO2*": "O to 2 Mo (×2); C to 2 Mo", "CO*": "C to 4 Mo; O to 1 Mo", "O*": "O to 3 Mo"}, "along_the_path": {"before": {"eV_against_the_top_on_the_structures_mesh": -0.06, "parting_C2–O3_Å": 1.43, "bonded": "O to 1 Mo; C to 3 Mo; O to 3 Mo"}, "top": {"eV_against_the_top_on_the_structures_mesh": 0.0, "parting_C2–O3_Å": 1.65, "bonded": "O to 1 Mo; C to 3 Mo; O to 3 Mo"}, "after": {"eV_against_the_top_on_the_structures_mesh": -1.12, "parting_C2–O3_Å": 3.3, "bonded": "O to 1 Mo; C to 2 Mo; O to 3 Mo"}}, "at_the_top": {"bonds_to_the_slab_Å": {"O1–Mo(s)": [2.13], "C2–Mo(s)": [2.15, 2.34, 2.51], "O3–Mo(s)": [2.12, 2.16, 2.19]}, "own_bonds_Å": {"O1–C2": 1.27, "C2–O3": 1.65}, "bader_charge_e": -1.59, "bader_charges_e": {"O1": -1.12, "C2": 0.54, "O3": -1.01}, "work_function_eV": {"clean": 4.45, "with_it": 4.67}, "d_band_centre_of_the_bonded_atoms_when_clean_eV": -0.19, "largest_move_of_a_slab_atom_Å": 0.2, "wavenumbers_cm-1": "353i 207 263 304 339 368 460 601 1301", "structure_Å": "O1 0.00 0.00 1.69; C2 0.90 -0.50 0.95; O3 1.87 0.69 0.35; Mo(s) -1.29 -0.59 0.10; Mo(s) 0.83 0.12 -1.48; Mo(s) 0.96 -2.44 0.01; Mo(s) 3.72 0.61 -0.67; Mo(s) 1.77 2.60 -0.66"}}, "notes": ["No barrier was sought between the gas and its adsorbed state."], "run_times": ["a search for a fragment's poses with the learned potential PET-MAD (69 atoms): 437 s on 16 vCPUs (Intel Xeon).", "a search for a step's saddles with the learned potential PET-MAD (69 atoms): 279 s on 16 vCPUs (AMD EPYC).", "rev-vdW-DF2 search for a saddle and its ends in our DFT code, with the learned potential PET-MAD choosing the steps, 2 runs (69 atoms): 413 to 620 s each on 16 vCPUs (AMD EPYC).", "rev-vdW-DF2 relaxation of a slab in our DFT code (66 atoms): 29 s on 16 vCPUs (AMD EPYC).", "rev-vdW-DF2 single point on a slab in our DFT code, with a search for lower electronic states, 3 runs (66 to 69 atoms): 15 to 405 s each on 16 vCPUs (AMD EPYC, Intel Xeon).", "r²SCAN+rVV10 single point on a slab in our DFT code, with a search for lower electronic states, 2 runs (66 to 69 atoms): 109 to 176 s each on 16 vCPUs (AMD EPYC).", "optB88-vdW single point on a slab in our DFT code, with a search for lower electronic states, 2 runs (66 to 69 atoms): 31 to 46 s each on 16 vCPUs (AMD EPYC).", "RPBE single point on a slab in our DFT code, with a search for lower electronic states, 2 runs (66 to 69 atoms): 29 to 57 s each on 16 vCPUs (AMD EPYC, Intel Xeon).", "searches for saddles and their ends with a learned potential, and not DFT (69 atoms): 20 s on one shared H100.", "rev-vdW-DF2 force constants of an adsorbate by finite differences in our DFT code (69 atoms): 271 s on 16 vCPUs (AMD EPYC)."]}